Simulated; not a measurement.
{"material": "amorphous SiO₂/largely crystalline HfO₂ with an oxide layer of 50% Tb and 50% Ti", "family": "dipole layers between amorphous silica and largely crystalline hafnia", "design": {"dopant": "Tb", "codopant": "Ti", "share": 50}, "added_cations_1e14_per_cm2": {"Tb": 3.63, "Ti": 3.63}, "method": "Learned potentials made this structure. NEP89 quenched the two films, and PET-MAD relaxed them, and then, with every mass set to 25 u, melted the middle of the stack at 5000 K, held it at 3200 K for 4.5 ps, cooled it to 1400 K in 9 ps and then to 100 K, and relaxed it. r²SCAN in our DFT code at 500 eV (PAW, Γ point, dipole correction) then relaxed it for up to 12 steps, towards 0.12 eV/Å. Atoms tagged 0 stayed where the potentials put them, and those tagged 2 moved as one body. The undoped stacks' and crystalline oxides' values were calculated beforehand in our DFT code, with the same PAW files. A threshold shift is the vacuum step of a blank, which is the same stack with a layer of HfO₂, less this stack's. The learned potential is poor for open 4f shells, so it melted Y in place of Tb, and only the DFT relaxation tells the two apart. There Tb is trivalent, with its 4f electrons held in the core, so their levels are left out of the gap.", "check_against_measurements": "This method missed its check: for six elements, differences between mean shifts were 0.32 V off, where 0.25 was allowed and predicting no change gives 0.44. That supports a large change's direction, and not its size. The other quantities are unchecked. No measured shift was compared for Tb. Measured with Ti alone, in other stacks: about +0.25 V for 1 nm of its oxide (Maeng et al., Applied Physics Letters 96, 082905, 2010).", "limits": "There is no silicon channel, gate metal or fixed charge, and the layer was put at the interface by hand. The potentials have no explicit long-range electrostatics. PET-MAD's energies favour large dipoles more than r²SCAN's do, so it probably exaggerates differences between layers. The slab's free faces can set its gap. The melt's height is fixed by an assumed volume for each oxide, which the added thickness mostly repeats.", "note": "This is one small glass. Its step scatters from glass to glass by 0.6 to 1.2 V, depending on the layer, so only the mean of many is a prediction. A state's shares are as our DFT code divides it among the atoms, and another division would give other shares.", "caution": "Some of these results are doubtful; see the notes after them.", "zero_of_the_shifts": "The blank only adds HfO₂ to HfO₂, which should shift nothing, yet its vacuum step lies 0.26 ± 0.05 V from that of the stack with no layer, for an unknown cause. So the zero of these shifts is unsure by about that much, and those from the blank were mostly more negative than the measured ones. This layer's mean shift is negative from the blank and positive from the stack with no layer, so the calculation doesn't show which way it moves a threshold.", "threshold_shift_of_all_cells_V": {"mean": -0.234, "standard_error": 0.068, "cells": 128, "mean_from_the_stack_with_no_layer": 0.031}, "r2SCAN": {"vacuum_step_hafnia_less_silica_eV": -2.642, "slab_gap_eV": 3.135, "highest_filled_state_shares": {"Si": 0.01, "O": 0.94, "Hf": 0.0, "Tb": 0.03, "Ti": 0.01}, "lowest_empty_state_shares": {"Si": 0.02, "O": 0.22, "Hf": 0.02, "Tb": 0.01, "Ti": 0.73}, "threshold_shift_V": 0.24, "largest_force_left_eV_per_angstrom": 0.093, "dopants": {"Tb": {"effective_coordination_number": 5.71, "oxygen_bond_angstrom": 2.286, "share_of_its_oxygens_on_Si": 0.35, "share_of_its_oxygens_on_Hf": 0.7}, "Ti": {"effective_coordination_number": 3.95, "oxygen_bond_angstrom": 1.82, "share_of_its_oxygens_on_Si": 0.67, "share_of_its_oxygens_on_Hf": 0.2}}, "Si_O_Si_bridges": 39, "oxygens_on_one_Si": 19, "O_O_bonds": 0}, "structure_from_the_learned_potentials": {"cell_angstrom": [10.5, 10.5, 29.0], "elements": "Si O O O O O Si Si Si O O Si O O O O Si O Si O O Si Si O O O Si O O Si O O Si Si O Si O Si O O Si Si Si O O O O O Si O O O O O O O O O Si O O O Si O Si O Si O O O Si O Hf Hf Hf O O O O O O O O O O O O Hf Hf Hf O O Hf Hf Hf O Hf Hf O Hf Hf O O O O O Hf O O O Hf Hf O Hf O O O Hf O Hf O O O O O O O O Hf O O O O O O Hf Hf Hf O Hf O O O O O O O O O Tb Ti Tb O O O O O Ti O O O Ti Tb Tb O Ti", "tags": "1110001011101001010110000001010001111000110010010101001010110110100101012222112221122111111211222121212111221111211122122111122222122121222111221111111111111111111111", "positions_angstrom": [[9.262, 5.468, 11.271], [8.973, 5.089, 9.744], [3.472, 1.517, 12.353], [1.648, 9.165, 5.554], [3.771, 7.743, 5.176], [7.476, 1.032, 5.816], [2.074, 1.982, 12.989], [8.667, 5.42, 8.23], [8.122, 2.048, 16.305], [4.455, 9.573, 11.868], [5.976, 1.191, 12.703], [5.131, 8.196, 5.963], [0.104, 9.193, 14.945], [7.151, 5.95, 8.11], [3.136, 3.356, 7.119], [0.38, 5.283, 11.431], [9.757, 3.975, 6.207], [9.701, 4.66, 19.404], [4.71, 3.02, 7.091], [4.865, 0.821, 10.202], [1.795, 4.19, 9.414], [0.182, 9.459, 6.17], [2.316, 7.725, 5.872], [6.136, 0.165, 7.839], [9.752, 8.157, 5.832], [8.655, 4.036, 7.396], [6.038, 0.501, 6.279], [9.709, 6.124, 16.29], [9.465, 2.635, 5.402], [1.604, 4.258, 11.045], [4.958, 1.707, 6.153], [1.26, 6.576, 5.453], [10.224, 6.617, 6.017], [4.513, 8.12, 11.199], [7.644, 5.118, 14.842], [4.736, 0.672, 11.816], [8.71, 6.977, 11.525], [5.891, 5.716, 7.121], [1.317, 1.88, 8.42], [0.708, 3.971, 6.924], [5.885, 1.316, 9.074], [3.336, 5.86, 12.875], [0.189, 0.71, 8.579], [9.818, 6.382, 7.589], [6.952, 7.607, 13.382], [0.458, 9.828, 7.745], [9.933, 0.17, 5.454], [6.061, 7.634, 10.985], [9.016, 1.282, 6.17], [1.346, 2.82, 11.764], [6.062, 6.858, 5.947], [10.182, 0.383, 10.063], [9.345, 1.273, 7.791], [4.539, 5.926, 8.012], [3.695, 7.79, 9.828], [2.402, 7.455, 7.482], [8.43, 4.48, 12.227], [9.585, 5.311, 5.279], [1.36, 10.192, 14.839], [2.996, 4.865, 11.646], [4.741, 8.423, 7.533], [3.724, 7.304, 12.34], [8.54, 5.007, 16.163], [5.104, 2.772, 8.635], [7.433, 7.939, 11.834], [5.697, 9.625, 5.456], [1.774, 3.389, 7.99], [7.899, 9.445, 11.511], [5.662, 4.224, 6.521], [4.718, 5.435, 13.749], [3.788, 7.325, 8.289], [7.335, 1.44, 9.797], [4.387, 4.55, 23.384], [7.888, 9.802, 23.403], [6.137, 1.885, 22.288], [7.887, 0.77, 22.01], [9.644, 7.393, 20.159], [2.664, 7.395, 20.1], [6.139, 8.508, 23.772], [4.388, 3.296, 21.8], [7.891, 8.551, 21.817], [0.725, 2.218, 18.131], [10.215, 3.193, 14.109], [6.135, 5.697, 23.817], [6.134, 0.451, 23.824], [6.705, 1.151, 16.425], [9.585, 2.16, 20.147], [9.512, 6.402, 18.401], [2.78, 6.28, 18.296], [9.688, 0.754, 18.49], [5.873, 6.871, 16.018], [4.387, 0.769, 22.002], [6.101, 6.297, 18.358], [0.665, 2.676, 15.838], [4.387, 9.804, 23.4], [0.887, 0.77, 22.003], [0.887, 4.551, 23.39], [7.883, 3.537, 19.681], [4.39, 8.549, 21.816], [6.093, 0.913, 18.39], [7.886, 4.549, 23.388], [6.238, 4.741, 19.723], [2.637, 0.454, 23.82], [2.53, 9.048, 15.031], [6.2, 2.21, 20.103], [2.464, 4.68, 19.552], [2.639, 7.139, 22.297], [9.634, 3.258, 23.763], [7.67, 2.328, 14.688], [0.73, 10.019, 18.132], [4.366, 3.575, 19.595], [0.907, 8.772, 19.703], [9.64, 8.51, 23.773], [4.368, 8.899, 19.749], [7.866, 2.362, 18.067], [2.908, 6.712, 16.36], [7.888, 6.025, 22.004], [9.636, 1.888, 22.292], [6.121, 7.41, 20.137], [9.639, 7.141, 22.298], [2.639, 5.698, 23.818], [9.135, 3.524, 16.338], [4.823, 2.772, 15.151], [7.886, 10.307, 18.314], [2.617, 2.22, 20.124], [2.638, 3.258, 23.755], [0.883, 3.297, 21.806], [9.638, 0.453, 23.824], [2.637, 1.887, 22.286], [7.887, 3.298, 21.803], [2.64, 9.918, 19.844], [9.637, 5.698, 23.818], [0.889, 6.022, 22.004], [9.489, 1.16, 16.412], [0.888, 8.548, 21.816], [7.84, 8.913, 19.777], [0.887, 9.804, 23.399], [6.138, 7.14, 22.296], [6.136, 3.256, 23.757], [0.914, 3.402, 19.718], [4.443, 4.998, 17.976], [5.022, 10.326, 14.932], [4.389, 6.023, 21.999], [2.637, 8.51, 23.77], [7.739, 5.155, 17.608], [1.643, 4.182, 16.676], [2.166, 5.86, 13.965], [6.059, 10.0, 19.974], [1.305, 0.617, 13.47], [2.599, 0.863, 18.134], [5.779, 1.394, 14.634], [4.379, 8.681, 16.059], [2.214, 2.919, 14.328], [8.936, 1.578, 12.213], [7.846, 7.554, 18.253], [1.688, 0.861, 15.994], [9.66, 9.89, 20.073], [6.296, 6.27, 14.392], [4.515, 10.097, 17.892], [4.452, 2.229, 18.181], [0.863, 7.221, 18.164], [8.523, 0.54, 10.864], [1.074, 7.273, 15.302], [3.463, 4.399, 15.506], [4.444, 7.564, 18.22], [8.718, 2.998, 13.276]]}, "structure_after_r2SCAN": {"cell_angstrom": [10.5, 10.5, 29.0], "elements": "Si O O O O O Si Si Si O O Si O O O O Si O Si O O Si Si O O O Si O O Si O O Si Si O Si O Si O O Si Si Si O O O O O Si O O O O O O O O O Si O O O Si O Si O Si O O O Si O Hf Hf Hf O O O O O O O O O O O O Hf Hf Hf O O Hf Hf Hf O Hf Hf O Hf Hf O O O O O Hf O O O Hf Hf O Hf O O O Hf O Hf O O O O O O O O Hf O O O O O O Hf Hf Hf O Hf O O O O O O O O O Tb Ti Tb O O O O O Ti O O O Ti Tb Tb O Ti", "tags": "1110001011101001010110000001010001111000110010010101001010110110100101012222112221122111111211222121212111221111211122122111122222122121222111221111111111111111111111", "positions_angstrom": [[9.259, 5.395, 11.269], [8.998, 5.065, 9.734], [3.438, 1.391, 12.359], [1.648, 9.165, 5.554], [3.771, 7.743, 5.176], [7.476, 1.032, 5.816], [2.033, 1.875, 12.96], [8.667, 5.42, 8.23], [8.074, 1.903, 16.263], [4.519, 9.504, 11.84], [5.964, 1.146, 12.672], [5.131, 8.196, 5.963], [0.045, 9.069, 14.88], [7.151, 5.95, 8.11], [3.136, 3.356, 7.119], [0.368, 5.197, 11.468], [9.757, 3.975, 6.207], [9.642, 4.531, 19.37], [4.71, 3.02, 7.091], [4.828, 0.81, 10.182], [1.78, 4.179, 9.417], [0.182, 9.459, 6.17], [2.316, 7.725, 5.872], [6.136, 0.165, 7.839], [9.752, 8.157, 5.832], [8.655, 4.036, 7.396], [6.038, 0.501, 6.279], [9.656, 5.975, 16.266], [9.465, 2.635, 5.402], [1.593, 4.193, 11.04], [4.958, 1.707, 6.153], [1.26, 6.576, 5.453], [10.224, 6.617, 6.017], [4.529, 8.044, 11.194], [7.607, 4.971, 14.81], [4.726, 0.61, 11.788], [8.714, 6.901, 11.556], [5.891, 5.716, 7.121], [1.317, 1.88, 8.42], [0.708, 3.971, 6.924], [5.872, 1.306, 9.073], [3.347, 5.782, 12.845], [0.189, 0.71, 8.579], [9.818, 6.382, 7.589], [6.948, 7.523, 13.394], [0.458, 9.828, 7.745], [9.933, 0.17, 5.454], [6.067, 7.519, 10.986], [9.016, 1.282, 6.17], [1.344, 2.74, 11.736], [6.062, 6.858, 5.947], [10.17, 0.347, 10.055], [9.345, 1.273, 7.791], [4.539, 5.926, 8.012], [3.692, 7.755, 9.836], [2.402, 7.455, 7.482], [8.401, 4.386, 12.187], [9.585, 5.311, 5.279], [1.296, 10.072, 14.792], [2.997, 4.792, 11.623], [4.741, 8.423, 7.533], [3.735, 7.241, 12.347], [8.493, 4.856, 16.138], [5.104, 2.772, 8.635], [7.428, 7.856, 11.838], [5.697, 9.625, 5.456], [1.774, 3.389, 7.99], [7.88, 9.362, 11.498], [5.662, 4.224, 6.521], [4.722, 5.322, 13.701], [3.788, 7.325, 8.289], [7.319, 1.395, 9.821], [4.326, 4.438, 23.343], [7.826, 9.69, 23.361], [6.076, 1.773, 22.246], [7.826, 0.658, 21.969], [9.581, 7.265, 20.122], [2.609, 7.264, 20.067], [6.078, 8.396, 23.731], [4.327, 3.184, 21.758], [7.83, 8.439, 21.776], [0.661, 2.082, 18.093], [10.156, 3.129, 14.091], [6.074, 5.585, 23.776], [6.073, 0.339, 23.782], [6.661, 1.009, 16.39], [9.527, 2.032, 20.112], [9.457, 6.266, 18.37], [2.724, 6.152, 18.259], [9.634, 0.618, 18.452], [5.831, 6.723, 15.985], [4.326, 0.657, 21.961], [6.04, 6.158, 18.312], [0.614, 2.556, 15.807], [4.326, 9.692, 23.358], [0.826, 0.658, 21.962], [0.826, 4.439, 23.349], [7.821, 3.403, 19.637], [4.328, 8.437, 21.775], [6.046, 0.782, 18.351], [7.825, 4.437, 23.347], [6.176, 4.613, 19.679], [2.576, 0.342, 23.779], [2.475, 8.939, 15.008], [6.154, 2.083, 20.068], [2.403, 4.545, 19.507], [2.578, 7.027, 22.256], [9.573, 3.146, 23.722], [7.628, 2.212, 14.665], [0.674, 9.875, 18.092], [4.307, 3.446, 19.547], [0.854, 8.636, 19.658], [9.579, 8.398, 23.732], [4.325, 8.768, 19.706], [7.817, 2.218, 18.038], [2.858, 6.596, 16.337], [7.827, 5.913, 21.963], [9.575, 1.776, 22.25], [6.059, 7.286, 20.099], [9.578, 7.029, 22.257], [2.578, 5.586, 23.776], [9.093, 3.378, 16.333], [4.803, 2.674, 15.127], [7.834, 10.168, 18.28], [2.554, 2.091, 20.082], [2.577, 3.146, 23.714], [0.822, 3.185, 21.765], [9.577, 0.341, 23.783], [2.576, 1.775, 22.245], [7.826, 3.186, 21.761], [2.59, 9.781, 19.797], [9.576, 5.586, 23.777], [0.828, 5.91, 21.962], [9.434, 1.01, 16.374], [0.826, 8.436, 21.775], [7.787, 8.778, 19.734], [0.826, 9.692, 23.357], [6.077, 7.028, 22.255], [6.075, 3.144, 23.716], [0.853, 3.273, 19.672], [4.377, 4.863, 17.936], [4.953, 10.24, 14.883], [4.328, 5.911, 21.958], [2.576, 8.398, 23.729], [7.674, 5.002, 17.57], [1.591, 4.048, 16.666], [2.181, 5.758, 13.942], [6.006, 9.878, 19.944], [1.248, 0.512, 13.433], [2.553, 0.726, 18.086], [5.74, 1.294, 14.591], [4.345, 8.556, 16.005], [2.159, 2.797, 14.311], [8.954, 1.462, 12.23], [7.79, 7.408, 18.222], [1.613, 0.731, 15.957], [9.609, 9.761, 20.035], [6.283, 6.152, 14.356], [4.48, 9.959, 17.851], [4.412, 2.104, 18.148], [0.802, 7.082, 18.128], [8.513, 0.463, 10.848], [1.006, 7.146, 15.266], [3.422, 4.304, 15.468], [4.392, 7.426, 18.181], [8.67, 2.904, 13.241]]}, "notes_on_the_results": {"known_limit": "Where our DFT code holds a lanthanide's 4f shell in the core, it uses pslibrary's PAW files with an added f projector. That projector was set by agreement with VASP, so a repeat in VASP isn't wholly independent. "}, "run_times": ["melt and quench of 2 cells with the learned potential PET-MAD, 64 runs (166 atoms): 2,041 to 7,983 s each on 4 vCPUs (AMD EPYC, Intel Xeon).", "r²SCAN relaxation in our DFT code, 128 runs (166 atoms): 125 to 1,268 s each on 16 vCPUs (AMD EPYC, Intel Xeon).", "HSE06 single point in our DFT code, 4 runs (166 atoms): 578 to 921 s each on 16 vCPUs (AMD EPYC, Intel Xeon)."]}